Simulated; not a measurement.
{"formula": "Sr2Cu3O2Se2", "space_group": "I4/mmm", "property": "altermagnetism and spin splitting", "method": {"name": "r²SCAN", "program": "dft", "known_error": "Its classing of a given order agreed with a second analysis for all 137 antiferromagnets in our tests, so it is as sure as the calculated order and structure."}, "notes": ["These values belong to the calculated collinear order, which may well not be the real one, and another order would have others."], "caution": "The crystal's structure or ground state is in some doubt; see the notes after the results.", "structure": {"cell": {"a": 3.968, "c": 19.05}, "sites": [["Sr", "4e", 0, 0, 0.4133], ["Cu", "2a", 0, 0, 0], ["Cu", "4d", 0, 0.5, 0.25], ["O", "4c", 0, 0.5, 0], ["Se", "4e", 0, 0, 0.1706]], "relaxed_in": "r²SCAN", "starting_structure": "a calculated one from the Alexandria database"}, "values": {"is_altermagnet": false, "largest_spin_moment_within_a_sphere_μB": 0.41}, "measured": ["Measured: ordered moment 0.39 μB (for Cu, 1.7 K, powder neutron diffraction)."], "ground_state": {"method": "r²SCAN", "program": "dft", "energy_above_hull_meV_per_atom": 0, "magnetic_order": "antiferromagnetic"}, "notes_on_the_results": {"notes": ["In the calculated order, spins are opposed in all of the Cu1–Cu1 pairs at 3.97 Å and in none at 5.61 Å. An element's sites are numbered as they come in the structure. The real crystal's pattern can be another.", "It isn't an altermagnet, since a translation takes one spin's atoms to the other's, which makes the two spins' bands the same at every k-point. None of the orders that were searched is one.", "The remaining notes are on the crystal's structure and ground state.", "Only some starts reach its moments, and DFT often gives such a metal moments that the real one lacks, so this one's may not be real."]}}